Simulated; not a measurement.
{"formula": "YCu2Ge2", "space_group": "I4/mmm", "property": "plasma frequency and Fermi velocity", "method": {"name": "r²SCAN", "program": "The DFT code and BoltzTraP2 26.3.1", "known_error": "In our tests on 28 metals, its plasma frequencies missed the measured ones by 13% in the median and were mostly too high, most of all in the magnets Fe and FeSn, at 1.7 and 2.6 times the measured."}, "notes": ["BoltzTraP2 interpolated the bands from 264 irreducible k-points. The sums over the Fermi surface are at 300 K, without spin–orbit coupling. The plasma frequency is Drude's, unscreened. All electrons are taken to have one mean free path λ, which isn't calculated. Correlations that make electrons heavier are left out."], "values": {"plasma_frequency_eV": 4.73, "rms_fermi_velocity_1e5_m_per_s": 8.01, "resistivity_times_mean_free_path_1e-16_ohm_m2": 18.4, "lowest_plasma_frequency_eV": 4.39, "highest_plasma_frequency_eV": 4.89, "resistivity_times_mean_free_path_along_best_axis_1e-16_ohm_m2": 18.0, "resistivity_times_mean_free_path_along_worst_axis_1e-16_ohm_m2": 18.7}, "structure": {"cell": {"a": 4.033, "c": 10.257}, "sites": [["Y", "2a", 0, 0, 0], ["Cu", "4d", 0, 0.5, 0.25], ["Ge", "4e", 0, 0, 0.3805]], "relaxed_in": "r²SCAN", "starting_structure": "a calculated one from the Materials Project"}, "ground_state": {"method": "r²SCAN", "program": "dft", "energy_above_hull_meV_per_atom": 0, "magnetic_order": "none"}, "notes_on_the_results": {"notes": ["The plasma frequency is 4.89 eV in the ab plane and 4.39 along c, with a root mean square of 4.73.", "The resistivity times λ is 18.7 × 10⁻¹⁶ Ω m² in the ab plane and 18.0 along c, with a harmonic mean of 18.4."]}, "run_times": {"this_property": ["r²SCAN single point with band energies, 3 runs (5 atoms, 512 k-points): from 8 s (bands at 89 k-points) to 13 s (bands at 320 k-points) on 4 vCPUs (AMD EPYC), summing to 33 s.", "BoltzTraP2, band interpolation and Boltzmann transport, 2 runs (5 atoms): 6 s (2 bands, 89 irreducible k-points) and 7 s (3 bands, 264 irreducible k-points) on 4 vCPUs (AMD EPYC).", "Together these used 3.1 vCPU-minutes."]}}